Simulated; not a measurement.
{"formula": "Ti2CrIr2AuAl2", "space_group": "P-4m2", "property": "Mössbauer parameters", "of": {"nucleus": "197Au"}, "method": {"name": "r²SCAN", "program": "dft", "known_error": "Those of linear gold(I) were 11 to 38% too small, and those of square-planar gold(III) up to 1.9 mm/s off, most of all where the measured one is near zero. These runs use the DFT code's usual PAW data, as the ground state did."}, "notes": ["The hyperfine field rests on the calculated magnetic order, leaves out its orbital and dipolar parts, which can be as large, and isn't given as a value. It has hardly been tested at this nucleus, and may be several times off.", "Spin–orbit coupling is left out, which can move the gradients at and beside Ir and Au. In our tests it moved some heavy elements' by next to nothing, and Bi's in Bi₂Se₃ by over half.", "The gradients are those of the magnetic state, whose order, uneven filling of the orbitals or slight distortion can give a site a gradient or an asymmetry that the structure's symmetry forbids.", "The line was fitted to shifts from −1.47 to +2.45 mm/s, so one outside that range may be further off.", "The remaining notes are on the crystal's structure and ground state.", "r²SCAN puts the magnetic metals Cr, Fe and Co too low in energy beside many of their compounds, so one that has been made can seem unstable, most of all where that element is among its competing phases.", "r²SCAN can give a metal moments that are too large, or that the real one lacks, and can choose the wrong order."], "caution": "The crystal's structure or ground state is in some doubt; see the notes after the results.", "values": {"sites": {"Au": {"isomer_shift_mm_per_s": null, "quadrupole_splitting_mm_per_s": 0.28, "Vzz_1e21_V_per_m2": 2.66, "asymmetry": 0, "Vzz_axis": "along c", "contact_hyperfine_field_T": null}}}, "structure": {"cell": {"a": 4.326, "c": 6.212}, "sites": [["Ti", "2g", 0, 0.5, 0.2372], ["Cr", "1a", 0, 0, 0], ["Ir", "1b", 0.5, 0.5, 0], ["Ir", "1d", 0, 0, 0.5], ["Au", "1c", 0.5, 0.5, 0.5], ["Al", "2g", 0, 0.5, 0.7551]], "relaxed_in": "r²SCAN", "starting_structure": "a calculated one from the Open Quantum Materials Database"}, "ground_state": {"method": "r²SCAN", "program": "dft", "energy_above_hull_meV_per_atom": 74, "magnetic_order": "ferromagnetic", "kind_of_order_is_decided_in_this_method": false}, "notes_on_the_results": {"notes": ["The parameters are for atoms at rest. Velocities are for the γ ray of 77.3 keV. The splitting has the sign of eQVzz, for the ground level's tabulated quadrupole moment Q of +547 mb (Stone, IAEA, INDC(NDS)-0833, 2021).", "At Au the isomer shift comes out as +3.08 mm/s.", "At Au the calculation gives a contact hyperfine field of +0.9 T, counted as positive along the crystal's net spin moment.", "By Löwdin's projections in the DFT code, Au's d orbitals hold 9.57 electrons, and dxy + dx²−y² − (dxz + dyz)/2 − dz² is 0.00, with z along the axis of Vzz. These counts move charge from anions to cations, so they compare only between sites with like neighbours, and to about 0.03 electron. A positive imbalance makes Vzz more positive, but uneven p orbitals, which aren't counted, often outweigh it.", "The isomer shift is against a source in Pt, from the density at the nucleus by a straight line that is fitted to the measured shifts of 12 sites. It misses those by nearly a fifth of their range, so the shift isn't given as a value.", "The remaining notes are on the crystal's structure and ground state.", "The magnetic order is undecided, since the lowest states are too close to rank with confidence."]}, "run_times": {"this_property": ["r²SCAN single point with electric field gradients (8 atoms, 3,388 k-points, spin-polarised): 9.9 min on 4 vCPUs (Intel Xeon).", "r²SCAN single point with electric field gradients on a coarser k-mesh as a check (8 atoms, 1,620 k-points, spin-polarised): 4.2 min on 4 vCPUs (Intel Xeon).", "r²SCAN single point (8 atoms, 784 k-points, spin-polarised): 98 s on 4 vCPUs (AMD EPYC).", "Together these used 63 vCPU-minutes."]}}